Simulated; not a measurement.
{"step": "CH2NC* → CHNC* + H*", "face": "RuAl(110)", "about": "Part of a network of reactions for the thermal atomic layer deposition of RuAl on itself. The slab was cut from the crystal at rev-vdW-DF2's lattice (a = 2.993 Å), and is 6.3 Å thick, with its lowest 50% of atoms held and Al and Ru outermost. In rev-vdW-DF2 its surface energy is 42% above that of the lowest face that was tried, (100), at chemical potentials midway between those of the film's equilibria with its two neighbouring solids. In rev-vdW-DF2's tests of this slab with Cl, CO and an adatom, a finer k-mesh than the energies' moved an energy of adsorption by up to 0.007 eV (0.4%), a wider cell (where the site was the same) by 0.01 eV (0.6%), and more held layers by 0.05 eV (2.7%), where the percentages are of those energies' mean size. The clean slab has no moment in rev-vdW-DF2, but r²SCAN+rVV10 has a magnetic state that is 1 meV an atom lower, which isn't used.", "method": "Plane-wave PAW DFT in our DFT code. rev-vdW-DF2 made the structures and vibrations, from starts that learned potentials proposed, and r²SCAN+rVV10, optB88-vdW and RPBE are single points on those structures. optB88-vdW is close kin to rev-vdW-DF2, so their agreement shows little, and RPBE has no dispersion, so it binds large fragments too weakly. A star marks what is adsorbed. Each fragment is alone in its cell on a clean face, where a film that grows is crowded and rough. Energies are electronic, with no zero-point energy unless they say so. The slab is Al32Ru32, with its lowest 32 atoms held, in a cell of 1.01 nm² by 22.5 Å, with a dipole correction. Its k-mesh is 2×2 shifted for structures and 3×3 for energies, which are extrapolated from a Gaussian smearing of 0.2 eV. Each energy had a search for lower electronic states. rev-vdW-DF2's also tested for a magnet, and the other methods have spin only where it found one. Wavenumbers are with the slab held still, so by the reduced mass the stretch of a bond to one of its atoms is too low, by up to about half where that atom is much the lighter. Reactants and products are each at their lowest found, and apart, from runs that aren't among those timed here. Atoms count as bonded within 1.22 times the sum of their covalent radii plus 0.1 Å, and hollows of different stacking aren't told apart.", "search": "The learned potential PET-MAD began 18 scans and 40 guesses with the bonds half made, and refined the lowest, which it also tried at 24 other places. Another learned potential climbed from 32 copies of the lowest tops. A second search began from a low pose of CH2NC* that DFT had relaxed, and DFT also tried pulling that apart. DFT tried 4 of the lowest paths, and a lower one may exist. Moves between sites and conformers are taken to be faster than the step. One calculator jumped between all these structures, which is the likely cause of any warning on its trajectory's energy.", "known_errors": ["Against 15 barriers of small molecules on Ru, Rh, Ir and NiAl, derived from measurements (three are those of functionals that match molecular beams, one of them RPBE), the mean absolute error was 0.41 eV (46% of the mean size) in rev-vdW-DF2, 0.50 (55%) in r²SCAN+rVV10, 0.35 (39%) in optB88-vdW and 0.16 (18%) in RPBE. On average rev-vdW-DF2 put the 7 from the gas 0.56 eV (77%) too low, the 5 splittings on the surface 0.29 eV (31%) too low and the 3 recombinations 0.28 eV (22%) too high. In rev-vdW-DF2, 29 differences between them of over 0.2 eV (0.87 on average) were 58% off, and 86% had the right sign. So rev-vdW-DF2 missed our pass mark (0.2 eV and 25%, with differences under 50% off and 85% right in sign). RPBE met it. Trends between faces are barely tested. No measured case had a halogen, a precursor or a large ligand, or was on Mo or a silicide.", "A random 162 steps were searched again on PET-MAD alone, about three times as hard and from another seed. In rev-vdW-DF2 its top was over 0.1 eV lower (about 14% of a typical barrier) in 24, and that much higher in 11. Only 10 of the lower ones were converged saddles that lead to the products, and those were at most 0.5 eV lower.", "As a test of the program alone, VASP made r²SCAN+rVV10 single points on the same structures for 1099 steps of smaller fragments without spin. Its barriers differed from our DFT code's by a mean 0.004 eV (0.6% of their mean size), and by at most 0.03."], "outcome": "The top is a saddle that was converged on DFT's forces, with a negative curvature along its mode. DFT relaxations from its two sides gave the structures before and after it. Those could stop at 0.05 eV/Å, so either may be a shelf and no true minimum.", "top_above_the_reactants_eV": {"rev-vdW-DF2": 0.51, "r²SCAN+rVV10": 0.44, "optB88-vdW": 0.59, "RPBE": 0.7, "range": "0.26 eV, 46% of their mean size (0.15 eV without RPBE)"}, "reaction_energy_eV": {"rev-vdW-DF2": -0.15, "r²SCAN+rVV10": -0.3, "optB88-vdW": -0.07, "RPBE": 0.07, "range": "0.37 eV, 251% of their mean size (0.23 eV without RPBE)", "signs": "differ, but only by RPBE's"}, "rates": {"about": "By transition-state theory, at kT/h over the highest in free energy of the top and the two sides, with no tunnelling, diffusion or count of equivalent paths. Where two fragments meet, a constant is per site, and is to be multiplied by both coverages. The adsorbate's atoms vibrate harmonically on a rigid slab, with imaginary modes and those under 50 cm⁻¹ raised to that, which understates the entropy of what is loosely bound.", "°C": [200, 300, 400], "forward": {"rev-vdW-DF2_zero_point_change_to_the_top_eV": -0.14, "rev-vdW-DF2_prefactor_over_the_top_at_300_°C_per_s": "8.6e+11", "log10_rate_constant_per_s": {"rev-vdW-DF2": [7.9, 8.6, 9.1], "r²SCAN+rVV10": [8.7, 9.3, 9.7], "optB88-vdW": [7.1, 8.0, 8.6], "RPBE": [5.9, 7.0, 7.7], "range": [2.8, 2.3, 2.0], "range_without_RPBE": [1.6, 1.3, 1.1]}}, "backward": {"rev-vdW-DF2_zero_point_change_to_the_top_eV": 0.0, "rev-vdW-DF2_prefactor_over_the_top_at_300_°C_per_s": "8.4e+12", "log10_rate_constant_per_s": {"rev-vdW-DF2": [5.9, 7.2, 8.1], "r²SCAN+rVV10": [5.1, 6.5, 7.5], "optB88-vdW": [5.9, 7.2, 8.1], "RPBE": [6.2, 7.4, 8.3], "range": [1.1, 0.9, 0.8], "range_without_RPBE": [0.8, 0.7, 0.6]}}}, "in_rev-vdW-DF2": {"apart": {"CH2NC*": "C to 2 Al and 2 Ru", "CHNC*": "C to 2 Al and 1 Ru; C to 1 Ru", "H*": "H to 2 Ru"}, "along_the_path": {"before": {"eV_against_the_top_on_the_structures_mesh": -0.2, "parting_C3–H5_Å": 1.1, "bonded": "C to 2 Al and 1 Ru; C to 1 Ru"}, "top": {"eV_against_the_top_on_the_structures_mesh": 0.0, "parting_C3–H5_Å": 1.46, "bonded": "C to 1 Al and 1 Ru; C to 1 Ru; H to 1 Ru"}, "after": {"eV_against_the_top_on_the_structures_mesh": -0.48, "parting_C3–H5_Å": 2.39, "bonded": "C to 1 Al and 1 Ru; C to 1 Ru; H to 2 Ru"}}, "at_the_top": {"bonds_to_the_slab_Å": {"C1–Ru(s)": [1.84], "C1–Al(s)": [2.47], "C3–Ru(s)": [2.04], "H5–Ru(s)": [1.71]}, "own_bonds_Å": {"C1–N2": 1.27, "N2–C3": 1.36, "C3–H4": 1.1}, "bader_charge_e": -0.76, "bader_charges_e": {"C1": 0.22, "N2": -1.29, "C3": 0.28, "H4": 0.07, "H5": -0.05}, "work_function_eV": {"clean": 4.91, "with_it": 4.88}, "d_band_centre_of_the_bonded_atoms_when_clean_eV": -0.83, "largest_move_of_a_slab_atom_Å": 0.25, "wavenumbers_cm-1": "750i 90 216 244 436 457 487 542 639 870 1135 1220 1476 1665 2998", "structure_Å": "C1 0.00 0.00 1.64; N2 -0.89 0.44 2.43; C3 -1.98 1.16 2.05; H4 -2.69 1.33 2.88; H5 -1.57 2.47 1.56; Al(s) -1.67 -0.58 -0.08; Ru(s) 0.94 -0.56 0.15; Ru(s) -2.47 1.90 0.22"}}, "run_times": ["a search for a fragment's poses with the learned potential PET-MAD (69 atoms): 456 s on 16 vCPUs (Intel Xeon).", "a search for a step's saddles with the learned potential PET-MAD, 2 runs (69 atoms): 319 to 677 s each on 16 vCPUs (AMD EPYC, Intel Xeon).", "rev-vdW-DF2 search for a saddle and its ends in our DFT code, with the learned potential PET-MAD choosing the steps, 4 runs (69 atoms): 380 to 4,673 s each on 16 vCPUs (AMD EPYC, Intel Xeon).", "rev-vdW-DF2 relaxation of a slab in our DFT code (64 atoms): 22 s on 16 vCPUs (AMD EPYC).", "rev-vdW-DF2 single point on a slab in our DFT code, with a search for lower electronic states, 3 runs (64 to 69 atoms): 40 to 566 s each on 16 vCPUs (AMD EPYC, Intel Xeon).", "r²SCAN+rVV10 single point on a slab in our DFT code, with a search for lower electronic states, 2 runs (64 to 69 atoms): 60 to 77 s each on 16 vCPUs (AMD EPYC).", "optB88-vdW single point on a slab in our DFT code, with a search for lower electronic states, 2 runs (64 to 69 atoms): 26 to 61 s each on 16 vCPUs (AMD EPYC, Intel Xeon).", "RPBE single point on a slab in our DFT code, with a search for lower electronic states, 2 runs (64 to 69 atoms): 22 to 32 s each on 16 vCPUs (AMD EPYC, Intel Xeon).", "searches for saddles and their ends with a learned potential, and not DFT (69 atoms): 6 s on one shared H100.", "rev-vdW-DF2 force constants of an adsorbate by finite differences in our DFT code (69 atoms): 586 s on 16 vCPUs (Intel Xeon)."]}